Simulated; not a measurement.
{"stack_from_the_bottom_up": "Ir(111) | 11 atomic planes of Ta-terminated rock-salt TaN(111) | Ir(111)", "subject": "The electrical resistance and the adhesion of a thin crystalline layer between two conductors, as at the floor of a via in a chip's wiring.", "series": ["Conductors on both sides of 11 atomic planes of Ta-terminated rock-salt TaN(111) (what changes is the conductor, and with it the match of the lattices)", "Films of Ta-terminated rock-salt TaN(111) between two crystals of Ir(111) (what changes is the film's thickness)"], "method": {"structure": "Plane-wave PAW r²SCAN in our DFT code, at 0 K, with a smooth cutoff centred on 570 eV and no spin–orbit coupling. The slab has 73 atoms and 25 Å², with vacuum beyond it and a dipole correction. Its crystals share one plane lattice, at which each bulk was relaxed along the normal. Each lead's outer planes keep that bulk's spacing, and the upper ones move as one block. The rest was relaxed with 28 k-points in the plane and 0.2 eV of Gaussian smearing, without spin.", "search": "The learned potentials PET-MAD-XS and PET-MAD proposed forms, in 495 relaxations and short anneals. Those varied each crystal's translation and twin, and the number of each lead's atoms at its face (by whole formula units), which come from or go to its bulk. 2 of 2 independent searches ended within 0.01 J/m² of PET-MAD's lowest. r²SCAN relaxed 4 forms, and the lowest that kept both leads' crystals whole is given. The faces, their terminations and orientation, and the repeat were chosen, and not searched. The interfaces were kept sharp, so mixing and reaction weren't tried. A separate search, which let N move, follows the structure.", "resistance": "Landauer transmission at zero bias between two semi-infinite perfect crystals, from plane-wave PAW DFT in our DFT code, in r²SCAN, PBEsol, LAK (the meta-GGA of Lebeda, Aschebrock and Kümmel) and PBEsol+SOC (with spin–orbit coupling), all on one structure. The junction's potential comes from a slab of 113 atoms, with about 15 Å or more of each crystal, k-points that span 38 Å or more, a Gaussian smearing of 0.1 eV and no search for lower electronic states. Each crystal's potential comes from a bulk run of its own. The plane waves fade out smoothly around 570 eV in r²SCAN, 480 eV in PBEsol, 570 eV in LAK and 480 eV in PBEsol+SOC. The conductance per area, G, is averaged over the electrons' energies at 300 K, with the atoms at rest, and is summed over 202 inequivalent k-points in r²SCAN, on a fixed mesh of 20×20. With G₁ and G₂ the perfect crystals' ballistic conductances, the specific resistance is 1/G − (1/G₁ + 1/G₂)/2, a formula that takes the arriving electrons' directions to be randomised. 1 fΩ m² is 10⁻¹⁵ Ω m².", "adhesion": "The work of adhesion parts two materials. A bare lead is left with a perfect, pure face, for which any atoms come from or go to its bulk, and a film stays on its other side. The stack has the same layers from both ends, so only its upper side was parted. Each half keeps the stack's plane lattice, and was shaken and relaxed by r²SCAN, with no search for reconstructions. The energies are single points with 66 k-points and 0.15 eV of smearing, extrapolated to none, each with a search for lower electronic states, which tries other magnetic orders in r²SCAN only. PBEsol and RPBE use r²SCAN's structures, scaled evenly to their own mean volume of the two leads."}, "checks_and_errors": {"resistance": "This method missed its lab check. On sharp joins of 27 pairs of elemental metals, the main method differed from the resistances measured in cold, mostly sputtered multilayers by a factor of 1.8 on average, with 16 too high, and several off by over threefold. A magnet counted by a quarter of the sum of its two spins' resistances. Without the 4 pairs that mix most in those samples the mean factor was 1.6. Where two pairs' measurements differ by over 75%, it ordered them rightly 83% of the time. Through a layer of h-BN it was many orders of magnitude under the one measurement, whose transferred sheet may not have been in clean contact. We found no usable measurement for a conducting liner, a residue or a compound's join. As a second code, SIESTA with TBtrans repeated 88 of our smaller junctions in PBEsol, on the same structures and by the same formula. Of those, 53 had a liner or residue, and 81 were drawn at random. It gave no result on 2 more. It hadn't finished 2 more. Our DFT code's whole resistance differed from SIESTA's by a median 1.9%, and by at most 17%.", "adhesion": "Works of adhesion missed our lab check, on 12 similar pairs, nearly all with Cu. Clean cells at 0 K differed from the measurements, most of which were made hot, by 99% of their size on average (10 too high).", "our_tests_of_these_stacks": "In 12 stacks, longer leads with refined k-points moved the resistance by under 4%, but by 9% through graphene. In eight, denser k-points moved the work by under 1%. Relaxing 4 Å more of each lead moved the work by up to 3%, and the resistance by up to 4% in six joins and by 5, 9 and 21% through three crystalline films. In 11 such stacks drawn at random, a search of twice the effort from another seed found a form over 0.01 J/m² lower once, by 0.08 J/m². The match matters more: Mo(001) | TiN(001) | Mo(001) had about three times the resistance and twice the adhesion with Mo[100] along TiN[110], atom for atom, as with their cube axes aligned, at 8:9 cells.", "limits": "The film has no vacancies or grain boundaries, and its atoms are at rest, so it lacks a real film's own resistivity, and its resistance needn't rise with its thickness. A real liner is often amorphous, off its formula or oxidised. A small repeat has no widely spaced misfit dislocations, and fixes the crystals' orientation and strain. The given work keeps TaN's Ta face ideal, both in the stack and bare, though the bare face is only a local minimum. "}, "layers_in_r²SCAN": {"lower Ir": {"crystal": "fcc", "surface_cells": 4, "principal_strains_in_the_plane_percent": [-0.3, -0.3], "strain_along_the_normal_percent": 0.2}, "TaN": {"crystal": "rock salt", "surface_cells": 3, "principal_strains_in_the_plane_percent": [0.7, 0.7], "height_from_its_lowest_atom_to_its_highest_A": 12.66, "mean_and_largest_distance_of_an_atom_from_its_crystal's_site_A": [0.18, 0.3], "least_angle_between_its_closest_rows_of_metal_atoms_and_those_of_the_crystal_below_deg": 30}, "upper Ir": {"crystal": "fcc", "surface_cells": 4, "principal_strains_in_the_plane_percent": [-0.3, -0.3], "strain_along_the_normal_percent": 0.2, "least_angle_between_its_closest_rows_of_metal_atoms_and_those_of_the_crystal_below_deg": 30, "orientation": "the lower lead's, turned by 180° about the normal"}, "atoms_added_to_the_lower_and_the_upper_lead's_perfect_face": [0, 0]}, "resistance": {"by_method": {"r²SCAN": {"specific_resistance_fOhm_m2": 1.76, "conductance_per_fOhm_m2": 0.4369, "perfect_crystal's_ballistic_conductance_per_fOhm_m2": 1.88, "percent_of_channels_reflected": 76.8, "change_in_the_resistance_on_every_other_k_point_percent": -1.3}, "PBEsol": {"specific_resistance_fOhm_m2": 1.65, "conductance_per_fOhm_m2": 0.4606, "perfect_crystal's_ballistic_conductance_per_fOhm_m2": 1.9, "percent_of_channels_reflected": 75.8, "change_in_the_resistance_on_every_other_k_point_percent": -0.9}, "LAK": {"specific_resistance_fOhm_m2": 1.83, "conductance_per_fOhm_m2": 0.4226, "perfect_crystal's_ballistic_conductance_per_fOhm_m2": 1.85, "percent_of_channels_reflected": 77.2, "change_in_the_resistance_on_every_other_k_point_percent": -1.4}, "PBEsol+SOC": {"specific_resistance_fOhm_m2": 1.75, "conductance_per_fOhm_m2": 0.4356, "perfect_crystal's_ballistic_conductance_per_fOhm_m2": 1.83, "percent_of_channels_reflected": 76.2, "change_in_the_resistance_on_every_other_k_point_percent": -1.7}}, "range_across_methods_as_percent_of_their_mean": 10.4, "what_it_adds_to_a_via_of_10_by_10_nm_in_r²SCAN_ohm": 17.6}, "adhesion": {"TaN | upper Ir": {"work_of_adhesion_J_m2": {"r²SCAN": 6.16, "PBEsol": 6.32, "RPBE": 5.33}, "work_functions_of_the_parted_faces_in_r²SCAN_eV": {"lower half": 4.95, "upper half": 5.57}}}, "with_copper_for_comparison": {"Cu(111) | 11 atomic planes of Ta-terminated rock-salt TaN(111) | Cu(111)": {"specific_resistance_fOhm_m2": {"r²SCAN": 3.07, "PBEsol": 2.88, "LAK": 3.14}, "work_of_adhesion_J_m2": {"r²SCAN": 4.03, "PBEsol": 4.28, "RPBE": 3.31}, "notes": ["These values are for the TaN's ideal Ta face. The lowest form that we found with N moved out from beneath such a face (3 N at the lower face and 3 N at the upper face, where each plane has 9 sites) is 0.44 J/m² lower in r²SCAN (6% of the two interfaces' summed works). Single points by PBEsol put it 0.01 higher. Its resistance in fΩ m² is 3.6 in r²SCAN, 3.09 in PBEsol and 3.86 in LAK. Parting that form where it has such N takes 2.41 J/m² in r²SCAN, counted to bare TaN that keeps the moved N, and not to the ideal bare face, which mostly lies higher."]}}, "bonds_and_charges_in_r²SCAN": {"lower Ir | TaN": {"spacing_of_the_two_first_layers_A": 2.22, "their_ranges_of_heights_A": [0.11, 0.01], "pairs_of_the_two_materials": {"Ir-N": {"shortest_A": 3.56}, "Ir-Ta": {"shortest_A": 2.47, "within_3.43_A": {"per_nm2": 47.2, "mean_A": 2.92}}}, "atoms_at_the_interface": {"lower Ir": {"Ir": {"atoms": 4, "mean_bader_charge_e": -0.47}}, "TaN": {"Ta": {"atoms": 3, "mean_bader_charge_e": 1.58}}}}, "TaN | upper Ir": {"spacing_of_the_two_first_layers_A": 2.22, "their_ranges_of_heights_A": [0.02, 0.13], "pairs_of_the_two_materials": {"N-Ir": {"shortest_A": 3.57}, "Ta-Ir": {"shortest_A": 2.47, "within_3.43_A": {"per_nm2": 47.2, "mean_A": 2.92}}}, "atoms_at_the_interface": {"TaN": {"Ta": {"atoms": 3, "mean_bader_charge_e": 1.58}}, "upper Ir": {"Ir": {"atoms": 4, "mean_bader_charge_e": -0.47}}}}, "the leads' deeper relaxed planes": {"lower Ir": {"Ir": {"atoms": 8, "mean_bader_charge_e": -0.01}}, "upper Ir": {"Ir": {"atoms": 8, "mean_bader_charge_e": -0.01}}}, "net_bader_charge_e_per_nm2": {"lower Ir": -7.6, "TaN": 15.2, "upper Ir": -7.6}}, "notes": ["These values are for the TaN's ideal Ta face. The lowest form that we found with N moved out from beneath such a face (1 N at the upper face, where each plane has 3 sites) is 0.91 J/m² higher in r²SCAN (15% of that interface's work). So small a repeat can't show whether a smaller share would gain."], "structure": {"about": "The relaxed slab. Its first 8 atoms and its next 8 are perfect crystal, which the lower and the upper lead continue.", "cell_A": [[5.4199, 0.0, 0.0], [-2.71, 4.6938, 0.0], [0.0, 0.0, 48.0]], "atoms_A": [["Ir", 0.0, 3.129, 8.724], ["Ir", 1.355, 0.782, 8.724], ["Ir", 2.71, 3.129, 8.724], ["Ir", 4.065, 0.782, 8.724], ["Ir", -1.355, 3.912, 6.5], ["Ir", 0.0, 1.565, 6.5], ["Ir", 1.355, 3.912, 6.5], ["Ir", 2.71, 1.565, 6.5], ["Ir", 2.449, 4.083, 39.227], ["Ir", 3.804, 1.736, 39.227], ["Ir", -0.261, 4.083, 39.227], ["Ir", 1.094, 1.736, 39.227], ["Ir", 3.804, 0.171, 41.451], ["Ir", 2.449, 2.518, 41.451], ["Ir", 1.094, 0.171, 41.451], ["Ir", -0.261, 2.518, 41.451], ["Ir", 2.752, 3.063, 15.398], ["Ir", 4.071, 0.778, 15.513], ["Ir", 0.033, 3.206, 15.41], ["Ir", 1.276, 0.774, 15.417], ["Ir", 2.694, 1.527, 13.143], ["Ir", 1.392, 3.913, 13.143], ["Ir", -0.02, 1.598, 13.14], ["Ir", -1.358, 3.911, 13.152], ["Ir", 1.355, 2.346, 10.927], ["Ir", 0.005, 4.682, 10.921], ["Ir", 4.053, 2.348, 10.922], ["Ir", 0.005, 0.01, 10.923], ["Ta", 2.247, 3.957, 17.657], ["Ta", -0.423, 2.255, 17.647], ["Ta", 2.342, 0.77, 17.652], ["N", 1.418, 2.354, 18.938], ["N", 4.043, 0.804, 19.072], ["N", -1.331, 3.864, 18.72], ["Ta", 0.323, 3.895, 20.181], ["Ta", 3.262, 2.486, 20.257], ["Ta", 0.522, 0.666, 20.112], ["N", -0.253, 2.236, 21.488], ["N", 2.307, 0.826, 21.399], ["N", 2.118, 4.028, 21.44], ["Ta", -1.364, 3.861, 22.585], ["Ta", 1.607, 2.353, 22.762], ["Ta", 4.031, 0.914, 22.796], ["N", 3.378, 2.551, 24.162], ["N", 0.53, 0.845, 23.972], ["N", 0.456, 3.884, 23.79], ["Ta", 2.198, 4.038, 25.225], ["Ta", -0.211, 2.558, 25.359], ["Ta", 2.463, 0.832, 25.131], ["N", 1.712, 2.373, 26.559], ["N", 4.234, 0.9, 26.536], ["N", -1.351, 4.153, 26.452], ["Ta", 0.566, 3.932, 27.683], ["Ta", 3.537, 2.492, 27.786], ["Ta", 0.619, 1.02, 27.86], ["N", -0.193, 2.554, 29.234], ["N", 2.509, 0.915, 29.035], ["N", 2.409, 4.034, 28.866], ["Ta", -1.205, 4.09, 30.305], ["Ta", 1.655, 2.544, 30.305], ["Ta", 4.342, 0.906, 30.287], ["Ir", 1.04, 1.666, 32.528], ["Ir", -0.189, 4.074, 32.566], ["Ir", 3.768, 1.799, 32.535], ["Ir", 2.45, 4.08, 32.437], ["Ir", -0.265, 2.517, 34.797], ["Ir", 1.109, 0.139, 34.812], ["Ir", 2.409, 2.521, 34.81], ["Ir", 3.823, 0.203, 34.805], ["Ir", -1.624, 3.29, 37.029], ["Ir", -0.252, 0.954, 37.03], ["Ir", 1.085, 3.31, 37.028], ["Ir", 2.447, 0.953, 37.023]]}, "forms_with_N_moved_into_an_interface": {"method": "A separate search moved N from the plane just beneath either Ta face into the interface, and left vacancies. An N counts as moved if it ends beyond the outer Ta plane's mean height. In 225 relaxations, the learned potentials PET-MAD-XS and PET-MAD varied how many moved, their places and the crystals' translation. r²SCAN relaxed their lowest form for 2 counts of moved N. The share between the two faces is the potentials' choice, and an energy covers both. N wasn't taken from deeper planes or dissolved in a neighbour, so a lower form may well exist, and no barrier was calculated. The single points, transmissions and partings are made as for the given form, and the last two only where this one is lower.", "r²SCAN_energy_over_the_lowest_ideal_form_on_the_relaxations'_k_points_J_m2": {"0 N at the lower face and 1 at the upper": 0.91, "1 N at the lower face and 1 at the upper": 1.88}, "the_lowest": {"form": "At TaN | upper Ir, 1 N, for a plane's 3, lies 0.9 Å beyond the mean height of the TaN's outer Ta plane, and 2.1 Å from the nearest atom (Ir) of the other material.", "single_point_energy_over_the_given_form_J_m2": {"r²SCAN": 0.91, "PBEsol": 0.96, "RPBE": 0.84}}}, "run_times": ["r²SCAN relaxation of a bulk crystal, in our DFT code, 2 runs (1 to 2 atoms): 6 to 7 s each on 8 vCPUs (AMD EPYC).", "r²SCAN relaxation of the bulk crystals on their common plane lattice, in our DFT code (2 atoms): 45 s on 8 vCPUs (AMD EPYC).", "search for the stack's forms with the learned potentials PET-MAD-XS and PET-MAD, 2 runs (73 atoms): 642 to 728 s each on 16 vCPUs (AMD EPYC).", "r²SCAN relaxation of the stack, in our DFT code, 4 runs (73 atoms): 38 to 56 s each on one H200.", "r²SCAN single point, in our DFT code (73 atoms): 83 s on one H200.", "r²SCAN relaxation of one of the parted halves, in our DFT code (53 atoms): 18 s on one H200.", "r²SCAN single point, in our DFT code, 2 runs (53 to 73 atoms): 54 to 98 s each on one H100.", "PBEsol relaxation of a bulk crystal, in our DFT code (1 atoms): 5 s on 8 vCPUs (AMD EPYC).", "PBEsol single point, in our DFT code, 2 runs (53 to 73 atoms): 33 to 39 s each on one H200.", "RPBE relaxation of a bulk crystal, in our DFT code (1 atoms): 5 s on 8 vCPUs (AMD EPYC).", "RPBE single point, in our DFT code, 2 runs (53 to 73 atoms): 31 to 39 s each on one H200.", "r²SCAN relaxation of one of the parted halves, in our DFT code (20 atoms): 53 s on 16 vCPUs (AMD EPYC).", "r²SCAN single point, in our DFT code (20 atoms): 639 s on 16 vCPUs (AMD EPYC).", "PBEsol single point, in our DFT code (20 atoms): 186 s on 16 vCPUs (AMD EPYC).", "RPBE single point, in our DFT code (20 atoms): 189 s on 16 vCPUs (AMD EPYC).", "r²SCAN transmission in our DFT code (113 atoms): 58 s on one H200.", "PBEsol transmission in our DFT code (113 atoms): 127 s on one H200.", "LAK transmission in our DFT code (113 atoms): 63 s on one H200.", "PBEsol+SOC transmission in our DFT code (113 atoms): 183 s on one H200.", "search for forms with N moved into an interface with the learned potentials PET-MAD-XS and PET-MAD (73 atoms): 247 s on 16 vCPUs (Intel Xeon).", "r²SCAN relaxation of the stack, in our DFT code, 2 runs (73 atoms): 44 to 50 s each on one H100.", "r²SCAN single point, in our DFT code, in which at least one calculation stopped for want of memory: 462 s on 16 vCPUs (AMD EPYC).", "PBEsol single point, in our DFT code, in which at least one calculation stopped for want of memory: 362 s on 16 vCPUs (AMD EPYC).", "PBEsol single point, in our DFT code (73 atoms): 47 s on one H100.", "RPBE single point, in our DFT code, in which at least one calculation stopped for want of memory: 244 s on 16 vCPUs (AMD EPYC).", "RPBE single point, in our DFT code (73 atoms): 47 s on one H100."]}